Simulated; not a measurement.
{"formula": "YbMgGe", "space_group": "Pnma", "property": "orbital make-up of the electronic states", "method": {"name": "r²SCAN, with Löwdin's projections of the states", "program": "our DFT code", "known_error": "In our tests on 61 crystals, our DFT code and VASP agreed within 0.05 eV on a centre and 1 point on a share nine times in ten, but another choice of orbitals often changes a share by 10 to 60% of itself, and typically moves a centre by 0.1 eV, or by 0.3 for an early metal's d and 0.7 for a metal's p."}, "notes": ["Our DFT code projects the states on free atoms' orbitals, made orthogonal by Löwdin's method, and our own script averages over energy, so counts and shares are approximate.", "A shell's centre is the mean energy of the middle 80% of its filled states, over all its element's atoms, and its marks are the means around their 10% and 90% points. Its count includes its share of the bonds, so a formally empty shell has one too.", "Energies are from the Fermi level, and states are counted down to −12 eV, or −17 for Yb 5d, Ge 4s and Ge 4p. A shell may have gaps between its marks, so its centre is a mean and needn't be a level. Weight in a distant band can pull a mark far out, and the centre too.", "Densities of states are of both spins, and are converged to about 5%, except beside narrow peaks and in dips. Those at the Fermi level are averaged over about 0.1 eV, so beside a steep edge they take in its tail.", "The rest of the states lies in shells that aren't named, such as most elements' outer s, or in no orbital, as between the atoms. Most metals' empty p shells aren't projected on, so their neighbours' counts and shares take in part of that weight.", "The d shell of Yb is wide enough to take in part of the neighbours' states, so its weight in the filled states and at the Fermi level can be too high.", "These states are calculated without spin–orbit coupling, which would split Yb 4f.", "The remaining notes are on the crystal's structure and ground state.", "A real form can lie above another if it is made at high pressure or temperature. DFT can also misrank two forms, as r²SCAN puts rutile above anatase, and hcp Co above bcc.", "r²SCAN binds trivalent Yb too weakly, by about 0.6 eV for each Yb atom beyond its usual error, and divalent YbCl₂ by 0.4, in our tests against measurement. It also puts Yb's filled 4f levels too high, which narrows the gap of a compound of divalent Yb or closes it."], "caution": "Some of these results are doubtful; see the notes after them.", "structure": {"cell": {"a": 7.299, "b": 4.358, "c": 8.41}, "sites": [["Yb", "4c", 0.0239, 0.25, 0.1799], ["Mg", "4c", 0.1435, 0.25, 0.5615], ["Ge", "4c", 0.2619, 0.25, 0.8827]], "relaxed_in": "r²SCAN", "starting_structure": "a calculated one from the Materials Project"}, "values": {"filled_shells": {"Yb 5d": {"electrons_per_atom": 1.9, "centre_eV": -3.53, "lower_mark_eV": -8.8, "upper_mark_eV": -0.7}, "Yb 4f": {"electrons_per_atom": 13.8, "centre_eV": -0.23, "lower_mark_eV": -0.3, "upper_mark_eV": -0.2}, "Ge 4s": {"electrons_per_atom": 1.4, "centre_eV": -8.74, "lower_mark_eV": -9.5, "upper_mark_eV": -5.9}, "Ge 4p": {"electrons_per_atom": 3.7, "centre_eV": -2.44, "lower_mark_eV": -4.3, "upper_mark_eV": -1.2}}, "states_at_the_fermi_level_per_eV_per_atom": 0.69, "mean_states_per_eV_per_atom_in_ranges_from_the_fermi_level": {"−1.5 to 0 eV": 3.32, "−0.3 to 0 eV": 14.9, "0 to 0.3 eV": 0.33, "0 to 1.5 eV": 0.47}, "shares_at_the_fermi_level_percent": {"Yb 4f": 79, "Yb 5d": 11, "Ge 4p": 6, "the rest": 4}, "states_at_the_fermi_level_per_eV_per_atom_of_its_element": {"Yb 5d": 0.22, "Yb 4f": 1.64, "Ge 4s": 0.007, "Ge 4p": 0.12}}, "ground_state": {"method": "r²SCAN", "program": "our DFT code", "energy_above_hull_meV_per_atom": 10, "magnetic_order": "none"}, "notes_on_the_results": {"notes": ["Averaged over about 0.1 eV, the curve that gives the ranges' means has 1.074 at its own Fermi level, so the figures at the Fermi level depend much on how the states are smeared and sampled.", "Within 1.5 eV of the Fermi level the density of states, per eV and atom and averaged over about 0.1 eV, is highest (21.01) at −0.25 eV. It stays above half of that from −0.33 to −0.12 eV. Unaveraged, it is under 0.002, as in a gap or a very light band, from about −0.70 to −0.45 eV.", "The remaining notes are on the crystal's structure and ground state.", "The crystal lies 10 meV per atom above another structure of this formula, one built by analogy in space group P-62m.", "Spin–orbit coupling takes the ground state's density of states at the Fermi level from 0.69 to 4.79 per eV per atom. So large a change may come from a sharp peak, and is then unreliable."]}, "run_times": {"this_property": ["Our DFT code, r²SCAN single point with density of states (12 atoms, 200 k-points, 1,080-point k-mesh for the density of states): 36 s on 16 vCPUs (AMD EPYC)."]}}